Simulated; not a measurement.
{"formula": "Cs3NaMg2Pb2", "space_group": "Pm", "property": "relaxed structure and formation energy", "method": {"name": "r²SCAN", "program": "our DFT code", "known_error": "On alloys and other crystals with few anions or none in our tests, it missed measured formation enthalpies by 0.05 eV per atom and volumes by 1.5% on average. Its competing phases and elements may have used any of our builds. Put on one zero, their energies agreed within 0.13 meV per atom in nine of ten, but about one magnetic run in fifty ended in another state."}, "notes": ["A learned potential took the relaxation's first steps, and DFT finished it. No distortion of lower symmetry was looked for, except any that an order of spins or orbitals brings, so the crystal may be unstable against one.", "The values with spin–orbit coupling rest on a further run, with no atom moved. All the others leave it out. In our tests on six compounds, our DFT code and VASP differed by 0.01 eV per atom on average in the coupling's effect on the formation energy.", "The hull is built from a list of measured and predicted phases of these elements, in the same method. Most of those were relaxed by a learned potential and then loosely by DFT, which in a few left the potential's cell as it was.", "Without spin–orbit coupling, which lowers free atoms of Tl, Pb, Bi and Po, the cohesive energy is too high.", "A label such as Cs1 counts that element's sites, in the structure's order.", "The formation energy is relative to bcc Cs, bcc Na, hcp Mg and fcc Pb.", "Our list of phases has no other structure of this formula, so none was compared.", "Its two gaps alone don't show whether spin–orbit coupling has inverted the bands.", "Without spin–orbit coupling, the gap in r²SCAN of a compound of Pb, Bi or Po can be far wider than the real one, as it is in PbTe and Bi₂Te₃.", "With spin–orbit coupling a gap in r²SCAN is usually too narrow, unless the bands are inverted, so it needn't be nearer the real one than the gap without."], "caution": "Some of these results are doubtful; see the notes after them.", "structure": {"cell": {"a": 7.712, "b": 6.623, "c": 7.384, "beta": 101.83}, "sites": [["Cs", "1a", 0, 0, 0], ["Cs", "1a", 0.3499, 0, 0.6736], ["Cs", "1b", 0.0751, 0.5, 0.4078], ["Na", "1b", 0.662, 0.5, 0.6955], ["Mg", "2c", 0.5614, 0.2474, 0.2196], ["Pb", "1a", 0.7943, 0, 0.4751], ["Pb", "1b", 0.3478, 0.5, 0.956]], "relaxed_in": "r²SCAN", "before_relaxation": {"source": "a calculated one from the Open Quantum Materials Database", "space_group": "Pm", "cell": {"a": 7.509, "b": 6.722, "c": 7.517, "beta": 103.01}, "sites": [["Cs", "1a", 0, 0, 0], ["Cs", "1a", 0.3672, 0, 0.6806], ["Cs", "1b", 0.0846, 0.5, 0.395], ["Na", "1b", 0.6886, 0.5, 0.7043], ["Mg", "2c", 0.5621, 0.2485, 0.2185], ["Pb", "1a", 0.8088, 0, 0.4741], ["Pb", "1b", 0.3499, 0.5, 0.943]]}}, "values": {"formation_energy_eV_per_atom": -0.201, "energy_above_hull_meV_per_atom": 46, "cohesive_energy_eV_per_atom": 1.72, "band_gap_eV": 0.24, "gap_is_direct": false, "least_direct_gap_eV": 0.52, "density_g_per_cm3": 3.98, "volume_Å3_per_atom": 46.14, "magnetic_order": "none", "formation_energy_with_spin_orbit_eV_per_atom": -0.221, "band_gap_with_spin_orbit_eV": 0.08, "least_direct_gap_with_spin_orbit_eV": 0.34, "dimensions_of_bonding": 3, "is_polar": true, "nearest_neighbours_Å": {"Mg–Pb": 2.83, "Na–Pb": 3.39, "Cs–Pb": 3.88}, "neighbours": {"Cs1": "4 Pb (1 at 3.88, 1 at 4.14 and 2 at 4.32 Å), 3 Cs (1 at 3.97 and 2 at 4.43 Å), 4 Mg (2 at 4.36 and 2 at 4.60 Å) and 2 Na at 4.52 Å", "Cs2": "4 Pb (2 at 3.92, 1 at 3.99 and 1 at 4.23 Å), 3 Cs (1 at 3.97 and 2 at 4.20 Å), 2 Na at 4.08 Å and 4 Mg (2 at 4.34 and 2 at 4.35 Å)", "Cs3": "4 Pb (2 at 4.04, 1 at 4.16 and 1 at 4.29 Å), 2 Na at 4.18 and 4.59 Å, 4 Cs (2 at 4.20 and 2 at 4.43 Å) and 4 Mg (2 at 4.26 and 2 at 4.58 Å)", "Na": "3 Pb (1 at 3.39 and 2 at 3.92 Å), 2 Mg at 3.82 Å and 6 Cs at 4.08 to 4.59 Å [2 more Mg at 4.43 Å]", "Mg": "2 Pb at 2.83 and 2.84 Å (176° apart), 2 Mg at 3.28 and 3.35 Å, 1 Na at 3.82 Å and 6 Cs at 4.26 to 4.60 Å [1 more Na at 4.43 Å]", "Pb1": "2 Mg at 2.84 Å (70° apart), 6 Cs at 3.88 to 4.23 Å and 2 Na at 3.92 Å", "Pb2": "2 Mg at 2.83 Å (73° apart), 1 Na at 3.39 Å and 6 Cs at 3.92 to 4.32 Å"}, "lowest_mixture_of_other_formulas": [{"formula": "Cs2MgPb", "space_group": "Cmcm", "share_of_atoms": 0.75, "formation_energy_eV_per_atom": -0.246, "structure_is_from": "OQMD"}, {"formula": "Na2MgPb", "space_group": "P6_3/mmc", "share_of_atoms": 0.25, "formation_energy_eV_per_atom": -0.251, "structure_is_from": "the Materials Project"}], "energy_above_that_mixture_meV_per_atom": 46}, "notes_on_the_results": {"notes": ["With a gap as narrow as this crystal's, r²SCAN can put the wrong valley lowest, as it does in Ge.", "No moments survive from a start with parallel spins.", "The band gap is indirect, from the zone-boundary point k = (0.5, 0, −0.5) to Γ. The least direct gap lies at Γ. Here k is in the reciprocal axes of the conventional cell."]}, "run_times": {"relaxation_and_ground_state": ["The learned potential PET-MAD, first guess at the structure, which DFT may not use (8 atoms): 9 s on 4 vCPUs (AMD EPYC).", "Our DFT code, r²SCAN single point, 4 runs (8 atoms): from 11 s (36 k-points, light settings) to 26 s (36 k-points, spin-polarised, light settings) on 4 vCPUs (Intel Xeon), summing to 80 s.", "Our DFT code, r²SCAN relaxation, 2 runs (8 atoms): 10 s (54 k-points, 8 steps) and 13 s (120 k-points, 2 steps) on 16 vCPUs.", "Our DFT code, r²SCAN single point with band energies (8 atoms, 60 k-points, bands at 126 k-points): 18 s on 16 vCPUs (Intel Xeon).", "Our DFT code, r²SCAN single point with band energies (8 atoms, 60 k-points, bands at 25 k-points): 25 s on 4 vCPUs (Intel Xeon).", "Our DFT code, r²SCAN+SOC single point with band energies, 2 runs (8 atoms, 36 k-points): 19 s (bands at 13 k-points) and 19 s (with a search for the band edges over many further k-points) on 16 vCPUs (Intel Xeon).", "Together these used 29 vCPU-minutes."]}}